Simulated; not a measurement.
{"formula": "Sc4RhGa12", "space_group": "Im-3m", "property": "optical response and colour of a metal", "method": {"name": "r²SCAN", "program": "dft", "known_error": "In our tests on 21 metals, its reflectance near 633 nm missed the measured one by 4 percentage points in the median, but by 19 to 28 in copper, TiN and AuAl₂, and in an earlier test by 38 in VN."}, "notes": ["The spectrum is that of independent particles, without local fields or spin–orbit coupling. The free electrons' damping isn't calculated, but taken as 0.1 eV. The transitions between bands are smeared by 0.1 eV, and their lifetimes, which would smooth peaks and dips, are left out.", "A reflectance is a flat surface's at normal incidence, and the colour is that of its mirror reflection in daylight. They and ε are means over polarisations. The film is free-standing and has that mean ε, and the sunlight is AM1.5G. The sphere is far smaller than the wavelength, and a value for a range is a mean over photon energy. The dip is the lowest clear local minimum from 390 to 750 nm, and its place is only rough.", "The lowest plasmon is taken as the first energy at which ε₁ rises through zero with an ε₂ under 2, or under 5 if that zero is sharp. The strongest peak of energy loss can lie far higher. Over 8 eV ε₁ often grazes zero, so the plasmon can be many eV wide, and another zero could have counted. Its energy hasn't been tested against measurement."], "structure": {"cell": {"a": 8.313}, "sites": [["Sc", "8c", 0.25, 0.25, 0.25], ["Rh", "2a", 0, 0, 0], ["Ga", "12d", 0.25, 0, 0.5], ["Ga", "12e", 0.2924, 0, 0]], "relaxed_in": "r²SCAN", "starting_structure": "a calculated one from the Alexandria database"}, "values": {"unscreened_plasma_energy_of_free_electrons_eV": 4.0, "lowest_plasmon_eV": 14.73, "interband_onset_eV": null, "reflectance_percent": {"450 nm": 53, "550 nm": 56, "633 nm": 56, "650 nm": 57}, "permittivity_at_633_nm": {"ε1": -2.5, "ε2": 20}, "dip_in_reflectance": {"wavelength_nm": 410, "reflectance_percent": 53}, "interband_ε2": {"0.5 eV": 109, "0.75 eV": 67, "1 eV": 43, "1.25 eV": 51, "1.5 eV": 32, "2 eV": 20, "3 eV": 18, "5 eV": 11}, "plasmonic_quality_−ε1/ε2_at_633_nm": 0.12, "colour_CIELAB": {"L*": 79, "a*": 0, "b*": 2, "C*": 2}, "sunlight_absorbed_by_an_opaque_piece_percent": 36, "daylight_through_a_10_nm_film_percent": 21, "absorption_of_a_small_sphere_in_water_um2_per_um3": {"400 to 700 nm": 13, "700 to 1350 nm": 3.9}, "mean_interband_ε2_from_800_to_2500_nm": 56}, "ground_state": {"method": "r²SCAN", "program": "dft", "energy_above_hull_meV_per_atom": 7, "magnetic_order": "none"}, "notes_on_the_results": {"notes": ["The mean ε₁ first rises through zero at 2.70 eV, but with an ε₂ of 19 that is too damped to count as a plasmon. The lowest zero that is sharp, or has little loss, is the plasmon at 14.73 eV.", "The mean ε₂ of the transitions between bands is already over 1 at 0.3 eV, the lowest energy that is looked at, so no onset is given. A clear window, in which it stays under 1 just above the plasmon, is looked for only where the plasmon lies under 5 eV.", "The absorption of a small sphere of it in water has no strong, clear peak between 0.5 and 5 eV, but rises to 48 μm² per μm³ by 5 eV. The sphere's plasmon needs ε₁ near −3.5 and a small ε₂."]}, "run_times": {"this_property": ["r²SCAN single point with independent-particle optics (17 atoms, 6×6×6 k-mesh, 219 bands, k·p interpolation between the k-points): 1.7 min on 4 vCPUs (AMD EPYC)."]}}